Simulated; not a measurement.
{"material": "amorphous SiO₂/largely crystalline HfO₂ with an oxide layer of 50% Ga and 50% Sc", "family": "dipole layers between amorphous silica and largely crystalline hafnia", "design": {"dopant": "Ga", "codopant": "Sc", "share": 50}, "added_cations_1e14_per_cm2": {"Ga": 3.63, "Sc": 3.63}, "method": "Learned potentials made this structure. NEP89 quenched the two films, and PET-MAD relaxed them, and then, with every mass set to 25 u, melted the middle of the stack at 5000 K, held it at 3200 K for 4.5 ps, cooled it to 1400 K in 9 ps and then to 100 K, and relaxed it. r²SCAN at 500 eV (PAW, Γ point, dipole correction) then relaxed it for up to 12 steps, towards 0.12 eV/Å. Atoms tagged 0 stayed where the potentials put them, and those tagged 2 moved as one body. The undoped stacks' and crystalline oxides' values were calculated beforehand in the DFT code, with the same PAW files. A threshold shift is the vacuum step of a blank, which is the same stack with a layer of HfO₂, less this stack's.", "check_against_measurements": "This method missed its check: for six elements, differences between mean shifts were 0.32 V off, where 0.25 was allowed and predicting no change gives 0.44. That supports a large change's direction, and not its size. The other quantities are unchecked. No measured shift was compared for Ga. Measured with Sc alone, in other stacks: −0.05 V for a whole film of its oxide, with fixed charge taken out (Adachi et al., ECS Transactions 11(4), 157, 2007).", "limits": "There is no silicon channel, gate metal or fixed charge, and the layer was put at the interface by hand. The potentials have no explicit long-range electrostatics. PET-MAD's energies favour large dipoles more than r²SCAN's do, so it probably exaggerates differences between layers. The slab's free faces can set its gap. The melt's height is fixed by an assumed volume for each oxide, which the added thickness mostly repeats.", "note": "This is one small glass. Its step scatters from glass to glass by 0.6 to 1.2 V, depending on the layer, so only the mean of many is a prediction. A state's shares are as the DFT code divides it among the atoms, and another division would give other shares.", "zero_of_the_shifts": "The blank only adds HfO₂ to HfO₂, which should shift nothing, yet its vacuum step lies 0.26 ± 0.05 V from that of the stack with no layer, for an unknown cause. So the zero of these shifts is unsure by about that much, and those from the blank were mostly more negative than the measured ones. This layer's mean shift is negative from the blank and positive from the stack with no layer, so the calculation doesn't show which way it moves a threshold.", "threshold_shift_of_all_cells_V": {"mean": -0.052, "standard_error": 0.061, "cells": 126, "mean_from_the_stack_with_no_layer": 0.207}, "r2SCAN": {"vacuum_step_hafnia_less_silica_eV": -1.68, "slab_gap_eV": 4.26, "highest_filled_state_shares": {"O": 0.95, "Si": 0.0, "Hf": 0.04, "Sc": 0.0, "Ga": 0.0}, "lowest_empty_state_shares": {"O": 0.49, "Si": 0.02, "Hf": 0.21, "Sc": 0.11, "Ga": 0.17}, "threshold_shift_V": -0.178, "largest_force_left_eV_per_angstrom": 0.31, "dopants": {"Ga": {"effective_coordination_number": 4.06, "oxygen_bond_angstrom": 1.874, "share_of_its_oxygens_on_Si": 0.4, "share_of_its_oxygens_on_Hf": 0.6}, "Sc": {"effective_coordination_number": 4.37, "oxygen_bond_angstrom": 2.056, "share_of_its_oxygens_on_Si": 0.38, "share_of_its_oxygens_on_Hf": 0.69}}, "Si_O_Si_bridges": 40, "oxygens_on_one_Si": 16, "O_O_bonds": 0}, "structure_from_the_learned_potentials": {"cell_angstrom": [10.5, 10.5, 29.0], "elements": "O O Si O Si O O O O O Si Si O O O O O O O Si O O Si O O O O O Si O O O O Si O Si O Si O O Si O O O Si O O O Si O Si Si Si Si Si O O O O O O O O O Si Si Si Si O Si O Si Hf O O O Hf Hf O O O O O O Hf Hf O O O O O O O O O O O O O O O Hf Hf O O Hf Hf O O Hf Hf O O O Hf O O Hf Hf Hf O Hf O O O O O Hf O O Hf Hf O Hf O O O O Hf Hf O O Hf Hf Sc O Sc O O O Ga Ga Ga O Sc Ga O O Sc O O O O O", "tags": "00010011011110000011101100110101000001010110010010111111110011111000000011221221212122212111122122222211211112222122112211212112221121111212111211111111111111111111", "positions_angstrom": [[3.497, 2.172, 6.406], [4.709, 10.22, 8.733], [0.591, 2.062, 8.768], [7.275, 2.432, 9.464], [2.102, 1.363, 6.416], [1.678, 7.81, 5.308], [0.852, 2.117, 10.353], [6.397, 3.422, 15.86], [9.574, 1.588, 8.424], [8.562, 0.308, 10.579], [6.964, 3.96, 9.829], [9.468, 4.939, 11.46], [5.741, 4.029, 10.91], [1.025, 2.388, 5.751], [9.637, 4.157, 6.499], [4.038, 8.484, 5.96], [7.383, 0.137, 8.375], [5.687, 0.768, 6.566], [4.822, 8.395, 10.783], [4.281, 4.607, 11.376], [9.948, 6.347, 10.719], [10.448, 8.305, 9.041], [4.594, 0.998, 9.691], [8.433, 4.368, 10.361], [1.365, 6.654, 7.689], [8.922, 6.267, 8.12], [8.104, 8.134, 10.024], [2.336, 7.869, 9.978], [2.509, 8.99, 6.066], [9.557, 8.895, 12.089], [2.26, 10.498, 5.541], [3.128, 1.068, 10.306], [4.19, 7.248, 8.337], [8.236, 1.189, 9.243], [9.948, 6.637, 5.773], [6.011, 10.142, 7.707], [7.526, 5.428, 6.079], [3.903, 7.387, 9.927], [5.747, 3.474, 6.481], [4.009, 4.912, 17.829], [4.978, 2.168, 7.02], [8.443, 5.209, 12.698], [3.018, 3.527, 11.292], [4.911, 2.234, 8.664], [9.001, 5.64, 6.628], [4.29, 9.819, 12.921], [5.216, 6.1, 6.441], [1.629, 1.094, 7.964], [2.247, 2.079, 11.181], [0.963, 3.523, 8.128], [5.355, 9.639, 11.727], [9.304, 7.208, 9.429], [3.323, 5.372, 16.449], [5.434, 2.151, 15.483], [8.374, 5.755, 14.198], [3.948, 5.868, 10.442], [4.227, 5.105, 12.894], [2.766, 4.078, 15.549], [6.573, 4.87, 8.534], [2.074, 9.091, 7.619], [2.06, 6.31, 16.694], [5.532, 0.59, 10.944], [0.224, 4.147, 12.055], [6.877, 3.53, 18.701], [8.292, 9.309, 11.199], [6.244, 4.941, 6.927], [4.938, 7.596, 6.969], [1.471, 7.997, 8.614], [6.199, 8.6, 7.241], [1.042, 6.544, 6.09], [1.518, 5.007, 5.806], [0.704, 3.779, 6.526], [9.176, 7.832, 18.095], [4.937, 0.301, 20.099], [6.374, 6.635, 21.877], [9.874, 4.112, 21.687], [6.146, 1.931, 19.785], [8.124, 5.52, 22.169], [8.12, 9.399, 23.623], [9.08, 9.887, 17.998], [6.374, 4.11, 21.685], [4.452, 2.796, 19.862], [2.874, 6.634, 21.878], [0.462, 8.009, 19.163], [4.624, 5.52, 22.169], [1.122, 0.272, 22.155], [8.127, 6.96, 23.689], [2.75, 0.371, 15.339], [9.873, 1.391, 21.869], [9.304, 7.062, 14.361], [9.624, 2.919, 18.677], [6.077, 10.243, 17.9], [4.659, 5.548, 20.117], [4.621, 9.4, 23.626], [4.624, 6.959, 23.692], [1.976, 3.104, 18.222], [6.371, 9.363, 21.673], [4.622, 4.146, 23.638], [9.874, 6.637, 21.867], [4.622, 1.704, 23.683], [9.874, 9.366, 21.671], [6.375, 8.109, 23.259], [7.968, 3.866, 16.971], [4.11, 8.28, 19.312], [2.874, 9.36, 21.672], [10.0, 4.644, 19.504], [9.865, 0.919, 19.021], [1.047, 0.196, 19.919], [8.395, 1.895, 16.564], [1.123, 5.52, 22.168], [9.874, 8.108, 23.254], [1.124, 4.146, 23.64], [1.123, 1.703, 23.685], [9.63, 10.38, 15.223], [2.874, 8.109, 23.26], [2.873, 1.387, 21.867], [8.22, 5.382, 20.09], [4.427, 10.106, 16.617], [9.874, 2.853, 23.267], [6.373, 2.853, 23.265], [6.819, 5.687, 17.256], [0.959, 9.672, 15.96], [8.122, 4.146, 23.641], [1.093, 5.922, 13.987], [2.872, 4.11, 21.684], [2.536, 9.591, 17.537], [7.762, 8.163, 16.491], [4.622, 0.271, 22.153], [1.119, 6.959, 23.689], [6.373, 1.387, 21.871], [5.842, 9.051, 19.547], [3.125, 4.188, 19.486], [8.123, 1.704, 23.687], [2.138, 8.974, 19.428], [1.303, 5.201, 20.026], [8.978, 4.734, 15.354], [0.632, 1.004, 17.054], [1.122, 9.399, 23.625], [2.272, 2.326, 16.479], [8.123, 0.274, 22.154], [8.037, 0.839, 20.006], [6.777, 5.977, 14.47], [6.415, 5.564, 19.197], [2.873, 2.853, 23.263], [0.277, 6.117, 15.87], [6.905, 9.292, 12.096], [7.741, 10.165, 16.348], [0.721, 2.761, 15.02], [5.073, 8.45, 16.0], [0.042, 8.019, 16.514], [2.71, 10.485, 13.484], [9.93, 1.648, 15.629], [6.238, 7.021, 16.025], [1.426, 9.142, 13.993], [0.199, 7.747, 13.095], [5.257, 4.658, 14.336], [4.311, 1.889, 16.696], [2.056, 1.529, 12.69], [1.567, 4.107, 13.538], [7.228, 7.595, 19.137], [4.844, 2.81, 14.136], [9.62, 5.692, 17.791], [4.58, 5.895, 15.556], [6.025, 0.626, 15.417]]}, "structure_after_r2SCAN": {"cell_angstrom": [10.5, 10.5, 29.0], "elements": "O O Si O Si O O O O O Si Si O O O O O O O Si O O Si O O O O O Si O O O O Si O Si O Si O O Si O O O Si O O O Si O Si Si Si Si Si O O O O O O O O O Si Si Si Si O Si O Si Hf O O O Hf Hf O O O O O O Hf Hf O O O O O O O O O O O O O O O Hf Hf O O Hf Hf O O Hf Hf O O O Hf O O Hf Hf Hf O Hf O O O O O Hf O O Hf Hf O Hf O O O O Hf Hf O O Hf Hf Sc O Sc O O O Ga Ga Ga O Sc Ga O O Sc O O O O O", "tags": "00010011011110000011101100110101000001010110010010111111110011111000000011221221212122212111122122222211211112222122112211212112221121111212111211111111111111111111", "positions_angstrom": [[3.497, 2.172, 6.406], [4.709, 10.22, 8.733], [0.591, 2.062, 8.768], [7.316, 2.472, 9.478], [2.102, 1.363, 6.416], [1.678, 7.81, 5.308], [0.849, 2.14, 10.361], [6.523, 3.734, 16.57], [9.574, 1.588, 8.424], [8.552, 0.328, 10.578], [6.949, 3.986, 9.866], [9.465, 5.085, 11.512], [5.694, 4.051, 10.928], [1.025, 2.388, 5.751], [9.637, 4.157, 6.499], [4.038, 8.484, 5.96], [7.383, 0.137, 8.375], [5.687, 0.768, 6.566], [4.814, 8.434, 10.803], [4.239, 4.66, 11.34], [9.973, 6.346, 10.611], [10.448, 8.305, 9.041], [4.588, 1.003, 9.689], [8.333, 4.423, 10.563], [1.365, 6.654, 7.689], [8.922, 6.267, 8.12], [8.089, 8.143, 9.992], [2.344, 7.906, 9.976], [2.509, 8.99, 6.066], [9.597, 8.949, 12.0], [2.26, 10.498, 5.541], [3.136, 1.114, 10.327], [4.19, 7.248, 8.337], [8.236, 1.189, 9.243], [9.948, 6.637, 5.773], [6.011, 10.142, 7.707], [7.526, 5.428, 6.079], [3.91, 7.441, 9.917], [5.747, 3.474, 6.481], [4.189, 5.795, 17.81], [4.978, 2.168, 7.02], [8.551, 5.611, 12.747], [2.986, 3.608, 11.212], [4.911, 2.234, 8.664], [9.001, 5.64, 6.628], [4.379, 9.881, 12.966], [5.216, 6.1, 6.441], [1.629, 1.094, 7.964], [2.247, 2.139, 11.189], [0.963, 3.523, 8.128], [5.386, 9.675, 11.732], [9.297, 7.225, 9.397], [3.456, 6.029, 16.39], [5.622, 2.673, 15.747], [8.456, 6.181, 14.229], [3.972, 5.922, 10.412], [4.043, 5.207, 12.859], [3.033, 4.634, 15.589], [6.573, 4.87, 8.534], [2.074, 9.091, 7.619], [2.125, 6.876, 16.596], [5.551, 0.611, 10.926], [0.228, 4.315, 12.131], [7.263, 4.493, 19.024], [8.297, 9.318, 11.156], [6.244, 4.941, 6.927], [4.938, 7.596, 6.969], [1.471, 7.997, 8.614], [6.199, 8.6, 7.241], [1.042, 6.544, 6.09], [1.518, 5.007, 5.806], [0.704, 3.779, 6.526], [9.219, 8.528, 18.085], [5.063, 1.297, 20.116], [6.529, 7.732, 21.878], [10.029, 5.209, 21.688], [6.311, 2.821, 19.731], [8.279, 6.617, 22.17], [8.274, 10.496, 23.624], [9.176, 10.554, 18.01], [6.529, 5.208, 21.686], [4.718, 3.881, 19.914], [3.028, 7.731, 21.88], [0.485, 8.794, 19.222], [4.778, 6.618, 22.17], [1.277, 1.369, 22.156], [8.282, 8.057, 23.69], [2.911, 0.732, 15.38], [10.028, 2.488, 21.87], [9.377, 7.491, 14.43], [9.823, 3.811, 18.706], [6.291, 11.053, 17.961], [4.76, 6.657, 20.096], [4.776, 10.497, 23.628], [4.778, 8.056, 23.693], [2.219, 3.92, 18.27], [6.526, 10.46, 21.674], [4.776, 5.243, 23.639], [10.028, 7.734, 21.868], [4.776, 2.801, 23.685], [10.029, 10.463, 21.672], [6.529, 9.206, 23.26], [8.196, 4.523, 17.184], [4.228, 9.561, 18.959], [3.028, 10.458, 21.674], [10.149, 5.543, 19.56], [9.914, 1.752, 18.82], [1.107, 1.102, 19.84], [8.738, 2.492, 16.878], [1.277, 6.617, 22.169], [10.029, 9.205, 23.255], [1.279, 5.243, 23.641], [1.278, 2.8, 23.687], [9.723, 11.092, 15.209], [3.028, 9.206, 23.261], [3.027, 2.484, 21.868], [8.468, 6.558, 20.078], [4.396, 10.555, 16.931], [10.028, 3.95, 23.268], [6.528, 3.95, 23.266], [6.967, 6.385, 17.291], [0.996, 10.269, 15.932], [8.277, 5.243, 23.642], [1.144, 6.344, 13.944], [3.026, 5.207, 21.685], [2.349, 10.181, 17.543], [7.857, 8.828, 16.447], [4.776, 1.368, 22.154], [1.273, 8.056, 23.69], [6.528, 2.484, 21.872], [6.01, 10.004, 19.59], [3.29, 5.154, 19.488], [8.278, 2.801, 23.688], [2.077, 9.859, 19.472], [1.451, 6.159, 20.005], [9.034, 5.17, 15.398], [0.791, 1.704, 17.055], [1.277, 10.496, 23.627], [2.41, 2.992, 16.595], [8.278, 1.371, 22.155], [8.17, 1.739, 19.978], [6.857, 6.447, 14.473], [6.559, 6.444, 19.244], [3.028, 3.95, 23.264], [0.309, 6.693, 15.906], [6.93, 9.29, 12.07], [7.826, 10.83, 16.365], [0.906, 3.41, 15.052], [5.162, 9.013, 16.189], [0.087, 8.627, 16.514], [2.898, 10.698, 13.581], [10.087, 2.33, 15.641], [6.361, 7.634, 16.013], [1.472, 9.509, 14.059], [0.328, 8.094, 13.148], [5.246, 5.282, 14.262], [4.341, 2.33, 16.797], [2.154, 1.652, 12.717], [1.681, 4.563, 13.481], [7.207, 8.462, 19.076], [5.318, 3.458, 14.366], [9.724, 6.389, 17.74], [4.635, 6.587, 15.406], [6.172, 1.171, 15.492]]}, "run_times": ["melt and quench of 2 cells with the learned potential PET-MAD, 64 runs (164 atoms): 2,582 to 6,351 s each on 4 vCPUs (AMD EPYC, Intel Xeon).", "r²SCAN relaxation, 127 runs (164 atoms): 113 to 1,102 s each on 16 vCPUs (AMD EPYC, Intel Xeon).", "HSE06 single point, 4 runs (164 atoms): 692 to 893 s each on 16 vCPUs (AMD EPYC, Intel Xeon)."]}